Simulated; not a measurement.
{"formula": "Mg3TeO6", "space_group": "R3", "property": "electric field gradients and quadrupole couplings", "method": {"name": "r²SCAN", "program": "dft", "known_error": "In our tests on 74 crystals, 83 quadrupole couplings of various elements lay typically 10% from the measured ones, and within 25% four times in five, though small ones can be far off."}, "notes": ["The gradients are for atoms at rest. Vzz is the tensor's principal value of largest size. A coupling is the size of eQVzz/h, for the isotope's tabulated quadrupole moment Q (Stone, IAEA, INDC(NDS)-0833, 2021). A site's number counts its element's sites in the structure's order.", "Spin–orbit coupling is left out, which can move the gradients at and beside Te. In our tests it moved some heavy elements' by next to nothing, and Bi's in Bi₂Se₃ by over half.", "The remaining notes are on the crystal's structure and ground state.", "The gap in r²SCAN is typically 20 to 30% too narrow, by our tests."], "caution": "The crystal's structure or ground state is in some doubt; see the notes after the results.", "values": {"sites": {"Mg1": {"Vzz_1e21_V_per_m2": 1.12, "asymmetry": 0.0, "Vzz_axis": "along c", "isotope": "25Mg", "quadrupole_coupling_size_MHz": 5.39, "highest_NQR_line_MHz": 1.62}, "Mg2": {"Vzz_1e21_V_per_m2": 0.53, "asymmetry": 0.0, "Vzz_axis": "along c", "isotope": "25Mg", "quadrupole_coupling_size_MHz": 2.53, "highest_NQR_line_MHz": 0.76}, "Mg3": {"Vzz_1e21_V_per_m2": 0.72, "asymmetry": 0.0, "Vzz_axis": "along c", "isotope": "25Mg", "quadrupole_coupling_size_MHz": 3.48, "highest_NQR_line_MHz": 1.04}, "Te": {"Vzz_1e21_V_per_m2": -0.36, "asymmetry": 0.0}, "O1": {"Vzz_1e21_V_per_m2": 11.7, "asymmetry": 0.21, "isotope": "17O", "quadrupole_coupling_size_MHz": 7.23, "highest_NQR_line_MHz": 2.15}, "O2": {"Vzz_1e21_V_per_m2": 10.2, "asymmetry": 0.2, "isotope": "17O", "quadrupole_coupling_size_MHz": 6.3, "highest_NQR_line_MHz": 1.87}}}, "structure": {"cell": {"a": 5.146, "c": 13.839}, "sites": [["Mg", "3a", 0, 0, 0], ["Mg", "3a", 0, 0, 0.2104], ["Mg", "3a", 0, 0, 0.4938], ["Te", "3a", 0, 0, 0.6991], ["O", "9b", 0.0352, 0.6983, 0.7698], ["O", "9b", 0.0451, 0.372, 0.2761]], "relaxed_in": "r²SCAN", "starting_structure": "a calculated one from the Open Quantum Materials Database"}, "ground_state": {"method": "r²SCAN", "program": "dft", "energy_above_hull_meV_per_atom": 10, "magnetic_order": "none"}, "notes_on_the_results": {"notes": ["The remaining notes are on the crystal's structure and ground state.", "The crystal lies 10 meV per atom above another structure of this formula, one from the Materials Project in space group R-3."]}, "run_times": {"this_property": ["r²SCAN single point with electric field gradients (10 atoms, 7×7×7 k-mesh): 9 s on 4 vCPUs (AMD EPYC)."]}}